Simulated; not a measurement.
{"formula": "PrH2", "space_group": "Fm-3m", "property": "an error bar on a formation energy", "method": {"name": "BEEF-vdW's ensemble, starting from the crystal as relaxed in r²SCAN", "program": "VASP 6.6.1", "settings": {"compare": "elements"}, "run_in": "BEEF-vdW", "as_run": ["Energies in BEEF-vdW, by VASP. Each spread is one standard deviation over its ensemble of functionals, with the structures and densities held.", "The crystal was relaxed again in BEEF-vdW, and its volume grew by 0.9%."], "by_quantity": ["formation energy: BEEF-vdW, with its ensemble's spread"], "in_general": "The crystal, its elements and competing phases are relaxed in BEEF-vdW, a trained functional with an ensemble of variants (Wellendorff et al., 2012). Of our 124 nonmagnetic compounds, 65% had a measured enthalpy within one spread. BEEF-vdW's formation enthalpies were 0.18 eV per atom too shallow for insulators, 0.12 for carbides, nitrides and borides, and about right for intermetallics. The spread misses errors that all variants share, as in NiO. VASP gives the energies, their parts, forces and stresses, and ASE makes the ensemble's members from the parts. Our own scripts step the structures to their minima, take differences between phases, and work out the members' spread and shares.", "caveats": ["Our PAW files hold the 4f electrons of Pr in the core, as those of a trivalent ion, so its 4f moments and levels are left out unless a method treats that shell by name."]}, "notes": ["Energies in BEEF-vdW, by VASP. Each spread is one standard deviation over its ensemble of functionals, with the structures and densities held.", "It wasn't set against any competing phase."], "structure": {"cell": {"a": 5.559}, "sites": [["Pr", "4a", 0, 0, 0], ["H", "8c", 0.25, 0.25, 0.25]], "relaxed_in": "r²SCAN", "starting_structure": "a measured one, of the deuterated compound, from the Crystallography Open Database"}, "values": {"formation_energy_in_BEEF-vdW_in_eV_per_atom": -0.569, "spread_of_the_formation_energy_over_BEEF-vdW's_ensemble_in_eV_per_atom": 0.111}, "notes_on_the_results": {"notes": ["The crystal was relaxed again in BEEF-vdW, and its volume grew by 0.9%.", "Formation energy: −0.569 eV per atom, with a spread of 0.111, from double hcp Pr (space group P6_3/mmc) and H₂ molecules."], "on_the_method": {"uncertainty_of_the_calculation": {"formation energy": "0.11 eV per atom"}}}, "run_times": {"this_calculation": ["VASP, BEEF-vdW single point (3 atoms, 5×5×5 k-mesh, light settings): 7 s on 16 vCPUs (Intel Xeon).", "The learned potential PET-OMat, finite-difference Hessian to precondition DFT's relaxation, 2 runs (3 atoms): 9 to 12 s each on 4 vCPUs (Intel Xeon).", "VASP, BEEF-vdW relaxation, 2 runs (3 atoms, 3 steps): 22 s (432 k-points) and 66 s (14×14×14 k-mesh) on 16 vCPUs (Intel Xeon).", "VASP, BEEF-vdW single point with its error ensemble, 3 runs: from 22 s (3 atoms, 14×14×14 k-mesh) to 2.4 min (2 atoms, 1 k-point) on 16 vCPUs, summing to 3.5 min.", "Together these used 83 vCPU-minutes."]}}